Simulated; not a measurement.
{"material": "ZrSSe (S–Zr–Se from the bottom) on HfSe₂, antiparallel", "series": ["One layer on HfSe₂, antiparallel, on a common lattice: the upper layer changes", "ZrSSe (S–Zr–Se from the bottom) on one layer, antiparallel, on a common lattice: the lower layer changes"], "method": "Plane-wave PAW DFT in VASP, with static nuclei and a dipole correction, for a free-standing stack. It's relaxed in r²SCAN+rVV10 at 380 eV and 12×12 k-points, and again in each of rev-vdW-DF2, optB86b-vdW and LDA, on that method's own lattice. The layers are strained to one lattice, at which their tensions cancel, so there is no moiré. HSE06-D3(BJ) gives single points on the r²SCAN+rVV10 structures, at 350 eV and 9×9 k-points. Levels are generalised Kohn–Sham ones, on the mesh and the lines of symmetry, or for HSE06 on its mesh and at the main method's edges and valleys. Spin–orbit coupling is left out unless it's named, and starts with spin were tried in r²SCAN+rVV10. Each layer's type of structure is assumed, and it may never have been made in that form. The whole upper layer is shifted along the cell's long diagonal, and at each shift only its mean place in the plane is held. Each stacking keeps its symmetry, which in the hollows is threefold. Barriers and stresses are read from a Fourier series through those energies and slopes. Real bilayers switch by moving their walls, so the barrier gives no coercive field. The FFT grids are set by hand, so that compared runs share them, and VASP warns wherever one is under its accurate size.", "definitions": "In the eclipsed stacking the facing anions lie over each other, and the hollow ones are a third and two thirds of the cell's long diagonal from it. A stacking's letters are its planes' sites from the bottom, with capitals for the anions and a space between layers. Two layers are parallel if the sites run the same way from the first plane of each to its second. The binding energy is against the layers alone on the same lattice, per area of one interface, and a spacing is between the facing planes of atoms. The potential's step is the electrostatic potential in the vacuum above less that below, and so is positive where the dipole points up. An electron's vacuum level is that much higher below than above. The polarisation is the dipole per area, which is ε₀ times the step. The moved electrons are those that cross the middle of a gap as the layers are put together.", "known_errors": ["Against measurements, r²SCAN+rVV10's mean absolute error, as a share of their mean, is 16% for the steps of BN's and four dichalcogenides' parallel stacks of 2 to 6 layers (chiefly Wang et al., arXiv:2108.07659, and Cao et al., arXiv:2407.20303; 14 values, mostly too low; 18% in changes between like cases, with 13 of 16 the right way; mark met); 2.8% for a BN bilayer's steps up to 1.7 GPa (arXiv:2609.30491; 5 values, mostly too high; 13% in changes between like cases, with 10 of 10 the right way; mark met); 6% for the splittings at K between the layers of WSe₂ (2 values; 36% in changes between like cases, with 1 of 1 the right way; mark met); 7% for bilayers' shear modes (10 values, mostly too low; 29% in changes between like cases, with 4 of 4 the right way; mark met); 6% for their breathing modes (7 values, mostly too low; 48% in changes between like cases, with 5 of 5 the right way; mark met); 51% for a shear wall's width in WS₂ (Weston et al., arXiv:1911.12664, who don't define it; 1 value, too high; mark missed); 0.3% for hexagonal layers' lattice constants, against their bulk crystals' (11 values, mostly too high; 2.2% in changes between like cases, with 53 of 53 the right way; mark met); 1.6% for the distances between layers' middles, against their bulk crystals' (13 values, mostly too high; 3.4% in changes between like cases, with 67 of 67 the right way; mark met). The marks are our own, and were set beforehand.", "Barriers and binding energies weren't checked against measurements. In an early sample of these bilayers, the bridge's energy differs from the RPA's by 6% (40 cases, and 30% at worst) in r²SCAN+rVV10, and by 77% (40 cases, mostly above, and 124% at worst) in HSE06-D3(BJ). Neither the RPA nor HSE06-D3(BJ) has its own spacings, on which that energy depends steeply.", "The LDA has no long-range dispersion. Its binding energies in an early sample of bilayers differ from r²SCAN+rVV10's by 34% (144 cases, mostly below, and 50% at worst).", "In an early sample, Quantum ESPRESSO differs from VASP by 7% (47 cases, mostly below, and at worst −9.9 against +1.9 mV) in the step, and 11% (56 cases, mostly below, and 18% at worst) in the bridge's energy. Each such percentage is the sum of the differences' sizes over the sum of the values'. A later case can differ by more than the sample's worst.", "A Janus layer's own step differs between the codes through Quantum ESPRESSO's potentials, which were made for PBE. In one MoSSe layer its step is 11% under VASP's with PseudoDojo's and 5% over with SG15's, while harder potentials move VASP's by under 2%.", "Band edges and gaps weren't checked against measurements. These methods' gaps, HSE06's included, are usually under a free layer's quasiparticle gap."], "doubts": ["Some of these results are doubtful; see the notes after them."], "layers_from_the_bottom": [{"layer": "HfSe₂", "structure": "octahedral (T)", "r²SCAN+rVV10": {"own_lattice_constant_A": 3.748, "strain_percent": -0.2, "size_of_its_own_step_V": 0.0}}, {"layer": "ZrSSe (S–Zr–Se from the bottom)", "structure": "octahedral (T)", "r²SCAN+rVV10": {"own_lattice_constant_A": 3.733, "strain_percent": 0.21, "size_of_its_own_step_V": 0.076}}], "symmetry": "The two hollow stackings aren't related by symmetry, so they can differ in energy, and their dipoles needn't be opposite.", "lattice_constant_A": {"r²SCAN+rVV10": 3.741, "rev-vdW-DF2": 3.723, "optB86b-vdW": 3.718, "LDA": 3.666}, "binding_energy_in_the_lower_hollow_meV_per_A2": {"r²SCAN+rVV10": 16.29, "LDA": 11.3}, "stackings": {"first hollow": {"sites": "AbC AcB", "spacing_A": {"r²SCAN+rVV10": 3.135, "rev-vdW-DF2": 3.054, "optB86b-vdW": 3.06, "LDA": 2.921}, "potential's_step_mV": {"r²SCAN+rVV10": -51.3, "rev-vdW-DF2": -9.7, "optB86b-vdW": -3.4, "LDA": -16.9, "HSE06-D3(BJ)": -46.1}, "upward_force_left_on_the_upper_layer_eV_per_A_per_cell": {"HSE06-D3(BJ)": -0.121}, "electrons_moved_up_1e12_per_cm2": {"r²SCAN+rVV10": [-0.11]}, "shear_mode_of_rigid_layers_per_cm": {"r²SCAN+rVV10": 12.8, "rev-vdW-DF2": 12.8, "optB86b-vdW": 12.7, "LDA": 12.2}, "breathing_mode_of_rigid_layers_per_cm": {"r²SCAN+rVV10": 29.9, "rev-vdW-DF2": 30.7, "optB86b-vdW": 30.5, "LDA": 32.1}, "gap_eV": {"r²SCAN+rVV10": 0.731, "LDA": 0.096, "HSE06": 1.101}, "valence_and_conduction_edges_against_the_vacuum_above_eV": {"r²SCAN+rVV10": [-5.941, -5.209], "LDA": [-5.572, -5.476], "HSE06": [-6.126, -5.025]}, "their_places": {"r²SCAN+rVV10": ["Γ, with 99% and 1% on the layers from the bottom", "M, with 3% and 97% on the layers from the bottom"], "rev-vdW-DF2 with spin–orbit coupling": ["Γ, with 99% and 1% on the layers from the bottom", "M, with 4% and 96% on the layers from the bottom"], "HSE06": ["Γ, with 99% and 1% on the layers from the bottom", "M, with 8% and 92% on the layers from the bottom"]}}, "second hollow": {"sites": "AbC BaC", "energy_over_the_first_hollow_meV_per_cell": {"r²SCAN+rVV10": -2.71, "optB86b-vdW": -3.64, "LDA": -5.36, "HSE06-D3(BJ)": -2.58}, "spacing_A": {"r²SCAN+rVV10": 3.13, "rev-vdW-DF2": 3.048, "optB86b-vdW": 3.054, "LDA": 2.917}, "potential's_step_mV": {"r²SCAN+rVV10": -117.1, "rev-vdW-DF2": -106.6, "optB86b-vdW": -100.1, "LDA": -156.7, "HSE06-D3(BJ)": -95.2}, "upward_force_left_on_the_upper_layer_eV_per_A_per_cell": {"HSE06-D3(BJ)": -0.12}, "electrons_moved_up_1e12_per_cm2": {"r²SCAN+rVV10": [1.43]}, "shear_mode_of_rigid_layers_per_cm": {"r²SCAN+rVV10": 13.3, "rev-vdW-DF2": 13.3, "optB86b-vdW": 13.3, "LDA": 13.0}, "breathing_mode_of_rigid_layers_per_cm": {"r²SCAN+rVV10": 30.7, "rev-vdW-DF2": 31.7, "optB86b-vdW": 31.4, "LDA": 33.7}, "gap_eV": {"r²SCAN+rVV10": 0.792, "LDA": 0.224, "HSE06": 1.151}, "valence_and_conduction_edges_against_the_vacuum_above_eV": {"r²SCAN+rVV10": [-5.996, -5.204], "LDA": [-5.689, -5.465], "HSE06": [-6.167, -5.016]}, "their_places": {"r²SCAN+rVV10": ["Γ, with 99% and 1% on the layers from the bottom", "M, with 1% and 99% on the layers from the bottom"], "rev-vdW-DF2 with spin–orbit coupling": ["Γ, with 99% and 1% on the layers from the bottom", "M, with 1% and 99% on the layers from the bottom"], "HSE06": ["Γ, with 99% and 1% on the layers from the bottom", "M, with 0% and 100% on the layers from the bottom"]}}, "bridge": {"sites": "midway between the hollows", "energy_over_the_first_hollow_meV_per_cell": {"r²SCAN+rVV10": 11.06, "LDA": 8.04, "HSE06-D3(BJ)": 18.87}, "spacing_A": {"r²SCAN+rVV10": 3.216, "LDA": 3.0}, "potential's_step_mV": {"r²SCAN+rVV10": -88.6, "LDA": -103.2, "HSE06-D3(BJ)": -72.2}, "upward_force_left_on_the_upper_layer_eV_per_A_per_cell": {"HSE06-D3(BJ)": -0.115}}, "eclipsed": {"sites": "AbC CbA", "energy_over_the_first_hollow_meV_per_cell": {"r²SCAN+rVV10": 63.36, "optB86b-vdW": 61.37, "LDA": 46.86, "HSE06-D3(BJ)": 106.22}, "spacing_A": {"r²SCAN+rVV10": 3.645, "rev-vdW-DF2": 3.53, "optB86b-vdW": 3.532, "LDA": 3.393}, "potential's_step_mV": {"r²SCAN+rVV10": -112.3, "rev-vdW-DF2": -116.5, "optB86b-vdW": -109.4, "LDA": -172.6, "HSE06-D3(BJ)": -87.3}, "upward_force_left_on_the_upper_layer_eV_per_A_per_cell": {"HSE06-D3(BJ)": -0.104}}}, "sliding_between_the_hollows": {"change_in_the_step_from_the_first_to_the_second_mV": {"r²SCAN+rVV10": -65.8, "rev-vdW-DF2": -96.9, "optB86b-vdW": -96.7, "LDA": -139.8, "HSE06-D3(BJ)": -49.1}, "half_the_change_in_polarisation_pC_per_m": {"r²SCAN+rVV10": 0.291, "rev-vdW-DF2": 0.429, "optB86b-vdW": 0.428, "LDA": 0.619, "HSE06-D3(BJ)": 0.217}, "methods_agree_on_that_change's_sign": "yes", "methods_agree_on_the_lower_hollow": "yes", "barrier_from_the_lower_hollow_meV_per_cell": {"r²SCAN+rVV10": 13.82, "LDA": 13.64}, "barrier_from_the_lower_hollow_meV_per_A2": {"r²SCAN+rVV10": 1.14, "LDA": 1.172}, "barrier_from_the_higher_hollow_meV_per_cell": {"r²SCAN+rVV10": 11.1, "LDA": 8.28}, "largest_shear_stress_out_of_the_lower_hollow_MPa": {"r²SCAN+rVV10": 255.0, "optB86b-vdW": 260.0, "LDA": 253.0}}, "r²SCAN+rVV10_along_the_long_diagonal": {"shift_from_the_eclipsed_stacking_A": [0.0, 1.08, 2.16, 2.7, 3.24, 3.779, 4.319, 5.399], "energy_meV_per_cell": [63.36, 37.89, 0.0, 6.58, 11.06, 4.68, -2.71, 37.23], "spacing_A": [3.645, 3.423, 3.135, 3.182, 3.216, 3.177, 3.13, 3.42], "potential's_step_mV": [-112.3, -93.8, -51.3, -63.7, -88.6, -110.3, -117.1, -111.5]}, "r²SCAN+rVV10_structure_in_the_second_hollow": {"cell_A": [[3.2396, -1.8704, 0.0], [3.2396, 1.8704, 0.0], [0.0, 0.0, 24.0]], "fractional_positions": {"Se": "0.0000 0.0000 0.3072; 0.6667 0.6667 0.4373; 0.6667 0.6667 0.6928", "Hf": "0.3333 0.3333 0.3723", "S": "0.3333 0.3333 0.5677", "Zr": "0.0000 0.0000 0.6255"}}, "notes_on_the_results": {"doubts": ["In rev-vdW-DF2 with spin–orbit coupling and LDA the gap in the first hollow is under 0.15 eV, or closed (bands that overlap can show as a negative gap, or as a small positive one). So small a gap is rough, since the k-mesh and the smearing can move it by a few hundredths of an eV or more."]}, "run_times": ["r²SCAN+rVV10 relaxation in VASP, 15 runs (3 to 6 atoms): 58 to 495 s each on 8 vCPUs (AMD EPYC, Intel Xeon).", "r²SCAN+rVV10 relaxation in VASP, 6 runs (6 atoms): 371 to 527 s each on 16 vCPUs (AMD EPYC).", "r²SCAN+rVV10 single point and bands in VASP, 2 runs (6 atoms): 141 to 143 s each on 16 vCPUs (AMD EPYC, Intel Xeon).", "r²SCAN+rVV10 single points in VASP, 2 runs (6 atoms): 589 to 2,194 s each on 8 vCPUs (AMD EPYC).", "rev-vdW-DF2 relaxation in VASP, 18 runs (3 to 6 atoms): 28 to 584 s each on 8 vCPUs (AMD EPYC, Intel Xeon).", "rev-vdW-DF2 single point and bands in VASP, 2 runs (6 atoms): 133 to 236 s each on 8 vCPUs (AMD EPYC).", "rev-vdW-DF2 single point and bands with spin–orbit coupling in VASP, 2 runs (6 atoms): 328 to 413 s each on 16 vCPUs (Intel Xeon).", "rev-vdW-DF2 single points in VASP, 2 runs (6 atoms): 395 to 401 s each on 8 vCPUs (AMD EPYC).", "optB86b-vdW relaxation in VASP, 18 runs (3 to 6 atoms): 36 to 950 s each on 8 vCPUs (AMD EPYC, Intel Xeon).", "optB86b-vdW single point and bands in VASP, 2 runs (6 atoms): 103 to 122 s each on 8 vCPUs (AMD EPYC, Intel Xeon).", "optB86b-vdW single points in VASP, 2 runs (6 atoms): 294 to 329 s each on 8 vCPUs (AMD EPYC, Intel Xeon).", "LDA relaxation in VASP, 18 runs (3 to 6 atoms): 27 to 1,143 s each on 8 vCPUs (AMD EPYC, Intel Xeon).", "LDA single point and bands in VASP, 2 runs (6 atoms): 213 to 242 s each on 8 vCPUs (AMD EPYC).", "LDA single points in VASP, 2 runs (6 atoms): 165 to 300 s each on 8 vCPUs (AMD EPYC, Intel Xeon).", "HSE06-D3(BJ) single point in VASP, 4 runs (6 atoms): 694 to 1,316 s each on 32 vCPUs (AMD EPYC).", "r²SCAN+rVV10 single points with spin in VASP, 2 runs (6 atoms): 527 to 564 s each on 8 vCPUs (AMD EPYC).", "r²SCAN+rVV10 single points of the layers, together and alone, in VASP, 2 runs (6 atoms): 215 to 246 s each on 8 vCPUs (AMD EPYC)."]}